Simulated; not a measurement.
{"series": "Core levels after adsorption of Hf(NEt2)4 on the metals, nitrides and oxides that meet in selective deposition", "what_changes": "the surface", "about": "These values are gathered from the members' own records, and the series may have further members that aren't given here. A pair of members is compared in the methods that have both. The methods disagree on it if two put it in opposite orders, each by more than any stated margin, and it's otherwise too close to tell if one is within that margin. Signs are counted likewise. A percentage is null where the mean size is within the margin. Agreement between methods doesn't show that they're right.", "quantities": [{"quantity": "Hf 4f7/2 binding energy from the Fermi level, in eV", "methods_and_checks": ["Plane-wave PAW DFT in VASP 6.6.1, as the difference of total energies with and without a core hole, corrected on a surface for the hole's periodic images. Each functional takes the same structure, which r²SCAN+rVV10 in our DFT code relaxed, mostly from a learned potential's proposal. Each element's binding energies are tied to one measured line, so the functionals' agreement on their size shows little, and it's their changes between members that test them. The runs have a frozen core, and on our test molecules r²SCAN's 2p shifts of Al, Si, P and S were on average 6 to 7% larger than all-electron PySCF's, by up to 0.6 eV, and some metals' were off by as large a share or more. A small shift whose initial- and final-state parts nearly cancel can be off by a larger one. A member with unlike atoms of an element gives the sort that its note names. Unless the quantity names an element, that atom can be of another element from one member to the next, as the one that binds comes first. Outside metals each face has its own zero, its vacuum level, so a change of binding energy between faces includes that of their potentials, and spectra wouldn't show it as it stands. Members can differ in their site and coverage, and their own records have the known errors."], "members": [{"member": "bare Ru(0001)", "note": "4f7/2 of Hf in Hf(NEt2)4, bonded to 4 N, and to 2 Ru of the surface; its sort is unchecked against measurements", "r²SCAN": 15.3, "RPBE": 15.17, "PBEsol": 15.04}, {"member": "Ru(0001), with a quarter layer of O in hcp hollows (2×2)", "note": "4f7/2 of Hf in Hf(NEt2)4, bonded to 4 N, and to O of the surface; its sort is unchecked against measurements", "r²SCAN": 15.24, "RPBE": 15.15, "PBEsol": 14.98}, {"member": "bare Mo(110)", "note": "4f7/2 of Hf in Hf(NEt2)4, bonded to 4 N; its sort is unchecked against measurements", "r²SCAN": 15.5, "RPBE": 15.39, "PBEsol": 15.28}], "agreement": {"margin": 0.1, "all methods": {"on_each_member's_sign": {"agree": 3, "disagree": 0}, "on_each_pair's_order": {"agree": 2, "disagree": 0, "too_close_to_tell": 1}}, "RPBE against r²SCAN": {"on_each_member's_sign": {"agree": 3, "disagree": 0}, "on_each_pair's_order": {"agree": 2, "disagree": 0, "too_close_to_tell": 1}, "mean_difference": -0.11, "mean_absolute_difference_as_percent_of_the_mean_size": 0.7, "mean_absolute_difference_in_changes_between_members_as_percent_of_their_mean_size": 15.4}, "PBEsol against r²SCAN": {"on_each_member's_sign": {"agree": 3, "disagree": 0}, "on_each_pair's_order": {"agree": 2, "disagree": 0, "too_close_to_tell": 1}, "mean_difference": -0.247, "mean_absolute_difference_as_percent_of_the_mean_size": 1.6, "mean_absolute_difference_in_changes_between_members_as_percent_of_their_mean_size": 15.4}}}, {"quantity": "shift from free Hf(NEt2)4's Hf bonded to 4 N, in eV", "methods_and_checks": ["Plane-wave PAW DFT in VASP 6.6.1, as the difference of total energies with and without a core hole, corrected on a surface for the hole's periodic images. Each functional takes the same structure, which r²SCAN+rVV10 in our DFT code relaxed, mostly from a learned potential's proposal. Each element's binding energies are tied to one measured line, so the functionals' agreement on their size shows little, and it's their changes between members that test them. The runs have a frozen core, and on our test molecules r²SCAN's 2p shifts of Al, Si, P and S were on average 6 to 7% larger than all-electron PySCF's, by up to 0.6 eV, and some metals' were off by as large a share or more. A small shift whose initial- and final-state parts nearly cancel can be off by a larger one. A member with unlike atoms of an element gives the sort that its note names. Unless the quantity names an element, that atom can be of another element from one member to the next, as the one that binds comes first. Outside metals each face has its own zero, its vacuum level, so a change of binding energy between faces includes that of their potentials, and spectra wouldn't show it as it stands. Members can differ in their site and coverage, and their own records have the known errors."], "members": [{"member": "bare Ru(0001)", "note": "4f7/2 of Hf in Hf(NEt2)4, bonded to 4 N, and to 2 Ru of the surface; counted from free Hf(NEt2)4's Hf bonded to 4 N; its sort is unchecked against measurements", "r²SCAN": 0.29, "RPBE": 0.2, "PBEsol": 0.44}, {"member": "Ru(0001), with a quarter layer of O in hcp hollows (2×2)", "note": "4f7/2 of Hf in Hf(NEt2)4, bonded to 4 N, and to O of the surface; counted from free Hf(NEt2)4's Hf bonded to 4 N; its sort is unchecked against measurements", "r²SCAN": 0.4, "RPBE": 0.33, "PBEsol": 0.5}, {"member": "bare Mo(110)", "note": "4f7/2 of Hf in Hf(NEt2)4, bonded to 4 N; counted from free Hf(NEt2)4's Hf bonded to 4 N; its sort is unchecked against measurements", "r²SCAN": 0.09, "RPBE": 0.0, "PBEsol": 0.25}, {"member": "β-Si₃N₄(0001) with 6.0 NH₂ and 6.0 NH per nm²", "note": "4f7/2 of Hf in Hf(NEt2)4 (which has no bond to the surface), bonded to 4 N; counted from free Hf(NEt2)4's Hf bonded to 4 N; its sort is unchecked against measurements", "r²SCAN": -0.58, "HSE06": -0.58, "PBEsol": -0.6}, {"member": "hydroxylated α-Al₂O₃(0001), with 15.3 bridging OH per nm²", "note": "4f7/2 of Hf in Hf(NEt2)4 (which has no bond to the surface), bonded to 4 N; counted from free Hf(NEt2)4's Hf bonded to 4 N; its sort is unchecked against measurements", "r²SCAN": -0.47, "HSE06": -0.48, "PBEsol": -0.49}, {"member": "hydroxylated monoclinic HfO₂(-111), with 2.3 terminal OH and 2.3 bridging OH per nm²", "note": "4f7/2 of Hf in Hf(NEt2)4, bonded to 4 N, and to O of the surface; counted from free Hf(NEt2)4's Hf bonded to 4 N; its sort is unchecked against measurements", "r²SCAN": -0.15, "HSE06": -0.18, "PBEsol": -0.19}, {"member": "α-cristobalite SiO₂(101) with 4.9 single silanols per nm²", "note": "4f7/2 of Hf in Hf(NEt2)4 (which has no bond to the surface), bonded to 4 N; counted from free Hf(NEt2)4's Hf bonded to 4 N; its sort is unchecked against measurements", "r²SCAN": 0.6, "HSE06": 0.61, "PBEsol": 0.57}, {"member": "α-cristobalite SiO₂(101) with 2.4 OSiMe₃ and 2.4 OH per nm²", "note": "4f7/2 of Hf in Hf(NEt2)4 (which has no bond to the surface), bonded to 4 N; counted from free Hf(NEt2)4's Hf bonded to 4 N; its sort is unchecked against measurements", "r²SCAN": -0.6, "HSE06": -0.61, "PBEsol": -0.63}], "agreement": {"margin": 0.1, "all methods": {"on_each_member's_sign": {"agree": 7, "disagree": 0, "too_close_to_tell": 1}, "on_each_pair's_order": {"agree": 24, "disagree": 0, "too_close_to_tell": 4}}, "PBEsol against r²SCAN": {"on_each_member's_sign": {"agree": 7, "disagree": 0, "too_close_to_tell": 1}, "on_each_pair's_order": {"agree": 25, "disagree": 0, "too_close_to_tell": 3}, "mean_difference": 0.0337, "mean_absolute_difference_as_percent_of_the_mean_size": 17.3, "mean_absolute_difference_in_changes_between_members_as_percent_of_their_mean_size": 17.0}, "HSE06 against r²SCAN": {"on_each_member's_sign": {"agree": 5, "disagree": 0}, "on_each_pair's_order": {"agree": 8, "disagree": 0, "too_close_to_tell": 2}, "mean_difference": -0.008, "mean_absolute_difference_as_percent_of_the_mean_size": 2.5, "mean_absolute_difference_in_changes_between_members_as_percent_of_their_mean_size": 3.2}, "RPBE against r²SCAN": {"on_each_member's_sign": {"agree": 2, "disagree": 0, "too_close_to_tell": 1}, "on_each_pair's_order": {"agree": 3, "disagree": 0}, "mean_difference": -0.0833, "mean_absolute_difference_as_percent_of_the_mean_size": 32.1, "mean_absolute_difference_in_changes_between_members_as_percent_of_their_mean_size": 6.5}}}, {"quantity": "N 1s binding energy from the Fermi level, in eV", "methods_and_checks": ["Plane-wave PAW DFT in VASP 6.6.1, as the difference of total energies with and without a core hole, corrected on a surface for the hole's periodic images. Each functional takes the same structure, which r²SCAN+rVV10 in our DFT code relaxed, mostly from a learned potential's proposal. Each element's binding energies are tied to one measured line, so the functionals' agreement on their size shows little, and it's their changes between members that test them. The runs have a frozen core, and on our test molecules r²SCAN's 2p shifts of Al, Si, P and S were on average 6 to 7% larger than all-electron PySCF's, by up to 0.6 eV, and some metals' were off by as large a share or more. A small shift whose initial- and final-state parts nearly cancel can be off by a larger one. A member with unlike atoms of an element gives the sort that its note names. Unless the quantity names an element, that atom can be of another element from one member to the next, as the one that binds comes first. Outside metals each face has its own zero, its vacuum level, so a change of binding energy between faces includes that of their potentials, and spectra wouldn't show it as it stands. Members can differ in their site and coverage, and their own records have the known errors."], "members": [{"member": "bare Ru(0001)", "note": "1s of N in Hf(NEt2)4, bonded to 2 C and Hf, and to Ru of the surface; its sort is unchecked against measurements", "r²SCAN": 398.51, "RPBE": 398.53, "PBEsol": 398.67}, {"member": "Ru(0001), with a quarter layer of O in hcp hollows (2×2)", "note": "1s of N in Hf(NEt2)4, bonded to 2 C and Hf; the mean of 1 at 397.05 and 3 at 397.22 in r²SCAN; its own record has a doubt; its sort is unchecked against measurements", "r²SCAN": 397.18, "RPBE": 397.25, "PBEsol": 397.4}, {"member": "bare Mo(110)", "note": "1s of N in Hf(NEt2)4, bonded to 2 C and Hf, and to Mo of the surface; its sort is unchecked against measurements", "r²SCAN": 398.64, "RPBE": 398.64, "PBEsol": 398.79}], "agreement": {"margin": 0.1, "all methods": {"on_each_member's_sign": {"agree": 3, "disagree": 0}, "on_each_pair's_order": {"agree": 3, "disagree": 0}}, "RPBE against r²SCAN": {"on_each_member's_sign": {"agree": 3, "disagree": 0}, "on_each_pair's_order": {"agree": 3, "disagree": 0}, "mean_difference": 0.03, "mean_absolute_difference_as_percent_of_the_mean_size": 0.0, "mean_absolute_difference_in_changes_between_members_as_percent_of_their_mean_size": 4.8}, "PBEsol against r²SCAN": {"on_each_member's_sign": {"agree": 3, "disagree": 0}, "on_each_pair's_order": {"agree": 3, "disagree": 0}, "mean_difference": 0.177, "mean_absolute_difference_as_percent_of_the_mean_size": 0.0, "mean_absolute_difference_in_changes_between_members_as_percent_of_their_mean_size": 4.8}}}, {"quantity": "shift from free Hf(NEt2)4's N bonded to 2 C and Hf, in eV", "methods_and_checks": ["Plane-wave PAW DFT in VASP 6.6.1, as the difference of total energies with and without a core hole, corrected on a surface for the hole's periodic images. Each functional takes the same structure, which r²SCAN+rVV10 in our DFT code relaxed, mostly from a learned potential's proposal. Each element's binding energies are tied to one measured line, so the functionals' agreement on their size shows little, and it's their changes between members that test them. The runs have a frozen core, and on our test molecules r²SCAN's 2p shifts of Al, Si, P and S were on average 6 to 7% larger than all-electron PySCF's, by up to 0.6 eV, and some metals' were off by as large a share or more. A small shift whose initial- and final-state parts nearly cancel can be off by a larger one. A member with unlike atoms of an element gives the sort that its note names. Unless the quantity names an element, that atom can be of another element from one member to the next, as the one that binds comes first. Outside metals each face has its own zero, its vacuum level, so a change of binding energy between faces includes that of their potentials, and spectra wouldn't show it as it stands. Members can differ in their site and coverage, and their own records have the known errors."], "members": [{"member": "bare Ru(0001)", "note": "1s of N in Hf(NEt2)4, bonded to 2 C and Hf, and to Ru of the surface; counted from free Hf(NEt2)4's N bonded to 2 C and Hf; its sort is unchecked against measurements", "r²SCAN": 1.01, "RPBE": 0.92, "PBEsol": 1.11}, {"member": "Ru(0001), with a quarter layer of O in hcp hollows (2×2)", "note": "1s of N in Hf(NEt2)4, bonded to 2 C and Hf; the mean of 1 at -0.29 and 3 at -0.11 in r²SCAN; counted from free Hf(NEt2)4's N bonded to 2 C and Hf; its own record has a doubt; its sort is unchecked against measurements", "r²SCAN": -0.16, "RPBE": -0.21, "PBEsol": -0.03}, {"member": "bare Mo(110)", "note": "1s of N in Hf(NEt2)4, bonded to 2 C and Hf, and to Mo of the surface; counted from free Hf(NEt2)4's N bonded to 2 C and Hf; its sort is unchecked against measurements", "r²SCAN": 0.72, "RPBE": 0.6, "PBEsol": 0.8}, {"member": "β-Si₃N₄(0001) with 6.0 NH₂ and 6.0 NH per nm²", "note": "1s of N in Hf(NEt2)4 (which has no bond to the surface), bonded to 2 C and Hf; counted from free Hf(NEt2)4's N bonded to 2 C and Hf; its sort is unchecked against measurements", "r²SCAN": -0.68, "HSE06": -0.71, "PBEsol": -0.71}, {"member": "hydroxylated α-Al₂O₃(0001), with 15.3 bridging OH per nm²", "note": "1s of N in Hf(NEt2)4 (which has no bond to the surface), bonded to 2 C and Hf; counted from free Hf(NEt2)4's N bonded to 2 C and Hf; its sort is unchecked against measurements", "r²SCAN": -0.65, "HSE06": -0.68, "PBEsol": -0.68}, {"member": "hydroxylated monoclinic HfO₂(-111), with 2.3 terminal OH and 2.3 bridging OH per nm²", "note": "1s of N in Hf(NEt2)4, bonded to 2 C and Hf; counted from free Hf(NEt2)4's N bonded to 2 C and Hf; its sort is unchecked against measurements", "r²SCAN": -0.58, "HSE06": -0.65, "PBEsol": -0.61}, {"member": "α-cristobalite SiO₂(101) with 4.9 single silanols per nm²", "note": "1s of N in Hf(NEt2)4 (which has no bond to the surface), bonded to 2 C and Hf; counted from free Hf(NEt2)4's N bonded to 2 C and Hf; its sort is unchecked against measurements", "r²SCAN": 0.29, "HSE06": 0.26, "PBEsol": 0.25}, {"member": "α-cristobalite SiO₂(101) with 2.4 OSiMe₃ and 2.4 OH per nm²", "note": "1s of N in Hf(NEt2)4 (which has no bond to the surface), bonded to 2 C and Hf; counted from free Hf(NEt2)4's N bonded to 2 C and Hf; its sort is unchecked against measurements", "r²SCAN": -0.74, "HSE06": -0.77, "PBEsol": -0.78}], "agreement": {"margin": 0.1, "all methods": {"on_each_member's_sign": {"agree": 7, "disagree": 0, "too_close_to_tell": 1}, "on_each_pair's_order": {"agree": 23, "disagree": 0, "too_close_to_tell": 5}}, "PBEsol against r²SCAN": {"on_each_member's_sign": {"agree": 7, "disagree": 0, "too_close_to_tell": 1}, "on_each_pair's_order": {"agree": 23, "disagree": 0, "too_close_to_tell": 5}, "mean_difference": 0.0175, "mean_absolute_difference_as_percent_of_the_mean_size": 9.9, "mean_absolute_difference_in_changes_between_members_as_percent_of_their_mean_size": 9.9}, "HSE06 against r²SCAN": {"on_each_member's_sign": {"agree": 5, "disagree": 0}, "on_each_pair's_order": {"agree": 5, "disagree": 0, "too_close_to_tell": 5}, "mean_difference": -0.038, "mean_absolute_difference_as_percent_of_the_mean_size": 6.5, "mean_absolute_difference_in_changes_between_members_as_percent_of_their_mean_size": 3.7}, "RPBE against r²SCAN": {"on_each_member's_sign": {"agree": 3, "disagree": 0}, "on_each_pair's_order": {"agree": 3, "disagree": 0}, "mean_difference": -0.0867, "mean_absolute_difference_as_percent_of_the_mean_size": 13.8, "mean_absolute_difference_in_changes_between_members_as_percent_of_their_mean_size": 6.0}}}, {"quantity": "C 1s binding energy from the Fermi level, in eV", "methods_and_checks": ["Plane-wave PAW DFT in VASP 6.6.1, as the difference of total energies with and without a core hole, corrected on a surface for the hole's periodic images. Each functional takes the same structure, which r²SCAN+rVV10 in our DFT code relaxed, mostly from a learned potential's proposal. Each element's binding energies are tied to one measured line, so the functionals' agreement on their size shows little, and it's their changes between members that test them. The runs have a frozen core, and on our test molecules r²SCAN's 2p shifts of Al, Si, P and S were on average 6 to 7% larger than all-electron PySCF's, by up to 0.6 eV, and some metals' were off by as large a share or more. A small shift whose initial- and final-state parts nearly cancel can be off by a larger one. A member with unlike atoms of an element gives the sort that its note names. Unless the quantity names an element, that atom can be of another element from one member to the next, as the one that binds comes first. Outside metals each face has its own zero, its vacuum level, so a change of binding energy between faces includes that of their potentials, and spectra wouldn't show it as it stands. Members can differ in their site and coverage, and their own records have the known errors."], "members": [{"member": "bare Ru(0001)", "note": "1s of C in Hf(NEt2)4, bonded to 2 H, N and C; its sort is unchecked against measurements", "r²SCAN": 285.57, "RPBE": 285.52, "PBEsol": 285.49}, {"member": "Ru(0001), with a quarter layer of O in hcp hollows (2×2)", "note": "1s of C in Hf(NEt2)4, bonded to 2 H, N and C; the mean of 5 at 285.42 and 3 at 285.14 in r²SCAN; its own record has a doubt; its sort is unchecked against measurements", "r²SCAN": 285.31, "RPBE": 285.35, "PBEsol": 285.35}, {"member": "bare Mo(110)", "note": "1s of C in Hf(NEt2)4, bonded to 2 H, N and C, and to Mo of the surface; its sort is unchecked against measurements", "r²SCAN": 285.53, "RPBE": 285.5, "PBEsol": 285.52}], "agreement": {"margin": 0.1, "all methods": {"on_each_member's_sign": {"agree": 3, "disagree": 0}, "on_each_pair's_order": {"agree": 2, "disagree": 0, "too_close_to_tell": 1}}, "RPBE against r²SCAN": {"on_each_member's_sign": {"agree": 3, "disagree": 0}, "on_each_pair's_order": {"agree": 2, "disagree": 0, "too_close_to_tell": 1}, "mean_difference": -0.0133, "mean_absolute_difference_as_percent_of_the_mean_size": 0.0, "mean_absolute_difference_in_changes_between_members_as_percent_of_their_mean_size": 34.6}, "PBEsol against r²SCAN": {"on_each_member's_sign": {"agree": 3, "disagree": 0}, "on_each_pair's_order": {"agree": 2, "disagree": 0, "too_close_to_tell": 1}, "mean_difference": -0.0167, "mean_absolute_difference_as_percent_of_the_mean_size": 0.0, "mean_absolute_difference_in_changes_between_members_as_percent_of_their_mean_size": 46.2}}}, {"quantity": "shift from free Hf(NEt2)4's C bonded to 2 H, N and C, in eV", "methods_and_checks": ["Plane-wave PAW DFT in VASP 6.6.1, as the difference of total energies with and without a core hole, corrected on a surface for the hole's periodic images. Each functional takes the same structure, which r²SCAN+rVV10 in our DFT code relaxed, mostly from a learned potential's proposal. Each element's binding energies are tied to one measured line, so the functionals' agreement on their size shows little, and it's their changes between members that test them. The runs have a frozen core, and on our test molecules r²SCAN's 2p shifts of Al, Si, P and S were on average 6 to 7% larger than all-electron PySCF's, by up to 0.6 eV, and some metals' were off by as large a share or more. A small shift whose initial- and final-state parts nearly cancel can be off by a larger one. A member with unlike atoms of an element gives the sort that its note names. Unless the quantity names an element, that atom can be of another element from one member to the next, as the one that binds comes first. Outside metals each face has its own zero, its vacuum level, so a change of binding energy between faces includes that of their potentials, and spectra wouldn't show it as it stands. Members can differ in their site and coverage, and their own records have the known errors."], "members": [{"member": "bare Ru(0001)", "note": "1s of C in Hf(NEt2)4, bonded to 2 H, N and C; counted from free Hf(NEt2)4's C bonded to 2 H, N and C (the mean of 8 such atoms, at 290.67 eV in r²SCAN, which lie from 290.57 to 290.90); its sort is unchecked against measurements", "r²SCAN": -0.05, "RPBE": -0.19, "PBEsol": -0.02}, {"member": "Ru(0001), with a quarter layer of O in hcp hollows (2×2)", "note": "1s of C in Hf(NEt2)4, bonded to 2 H, N and C; the mean of 5 at -0.04 and 3 at -0.32 in r²SCAN; counted from free Hf(NEt2)4's C bonded to 2 H, N and C (the mean of 8 such atoms, at 290.67 eV in r²SCAN, which lie from 290.57 to 290.90); its own record has a doubt; its sort is unchecked against measurements", "r²SCAN": -0.14, "RPBE": -0.21, "PBEsol": -0.04}, {"member": "bare Mo(110)", "note": "1s of C in Hf(NEt2)4, bonded to 2 H, N and C, and to Mo of the surface; counted from free Hf(NEt2)4's C bonded to 2 H, N and C (the mean of 8 such atoms, at 290.67 eV in r²SCAN, which lie from 290.57 to 290.90); its sort is unchecked against measurements", "r²SCAN": -0.51, "RPBE": -0.63, "PBEsol": -0.43}, {"member": "β-Si₃N₄(0001) with 6.0 NH₂ and 6.0 NH per nm²", "note": "1s of C in Hf(NEt2)4 (which has no bond to the surface), bonded to 2 H, N and C; counted from free Hf(NEt2)4's C bonded to 2 H, N and C (the mean of 8 such atoms, at 290.67 eV in r²SCAN, which lie from 290.57 to 290.90); its sort is unchecked against measurements", "r²SCAN": -0.97, "HSE06": -0.97, "PBEsol": -1.0}, {"member": "hydroxylated α-Al₂O₃(0001), with 15.3 bridging OH per nm²", "note": "1s of C in Hf(NEt2)4 (which has no bond to the surface), bonded to 2 H, N and C; counted from free Hf(NEt2)4's C bonded to 2 H, N and C (the mean of 8 such atoms, at 290.67 eV in r²SCAN, which lie from 290.57 to 290.90); its sort is unchecked against measurements", "r²SCAN": -0.74, "HSE06": -0.74, "PBEsol": -0.78}, {"member": "hydroxylated monoclinic HfO₂(-111), with 2.3 terminal OH and 2.3 bridging OH per nm²", "note": "1s of C in Hf(NEt2)4, bonded to 2 H, N and C; counted from free Hf(NEt2)4's C bonded to 2 H, N and C (the mean of 8 such atoms, at 290.67 eV in r²SCAN, which lie from 290.57 to 290.90); its sort is unchecked against measurements", "r²SCAN": -0.45, "HSE06": -0.49, "PBEsol": -0.48}, {"member": "α-cristobalite SiO₂(101) with 4.9 single silanols per nm²", "note": "1s of C in Hf(NEt2)4 (which has no bond to the surface), bonded to 2 H, N and C; counted from free Hf(NEt2)4's C bonded to 2 H, N and C (the mean of 8 such atoms, at 290.67 eV in r²SCAN, which lie from 290.57 to 290.90); its sort is unchecked against measurements", "r²SCAN": 0.33, "HSE06": 0.34, "PBEsol": 0.31}, {"member": "α-cristobalite SiO₂(101) with 2.4 OSiMe₃ and 2.4 OH per nm²", "note": "1s of C in Hf(NEt2)4 (which has no bond to the surface), bonded to 2 H, N and C; counted from free Hf(NEt2)4's C bonded to 2 H, N and C (the mean of 8 such atoms, at 290.67 eV in r²SCAN, which lie from 290.57 to 290.90); its sort is unchecked against measurements", "r²SCAN": -0.67, "HSE06": -0.67, "PBEsol": -0.71}], "agreement": {"margin": 0.1, "all methods": {"on_each_member's_sign": {"agree": 6, "disagree": 0, "too_close_to_tell": 2}, "on_each_pair's_order": {"agree": 25, "disagree": 0, "too_close_to_tell": 3}}, "PBEsol against r²SCAN": {"on_each_member's_sign": {"agree": 6, "disagree": 0, "too_close_to_tell": 2}, "on_each_pair's_order": {"agree": 25, "disagree": 0, "too_close_to_tell": 3}, "mean_difference": 0.00625, "mean_absolute_difference_as_percent_of_the_mean_size": 9.6, "mean_absolute_difference_in_changes_between_members_as_percent_of_their_mean_size": 12.5}, "HSE06 against r²SCAN": {"on_each_member's_sign": {"agree": 5, "disagree": 0}, "on_each_pair's_order": {"agree": 9, "disagree": 0, "too_close_to_tell": 1}, "mean_difference": -0.006, "mean_absolute_difference_as_percent_of_the_mean_size": 1.6, "mean_absolute_difference_in_changes_between_members_as_percent_of_their_mean_size": 3.5}, "RPBE against r²SCAN": {"on_each_member's_sign": {"agree": 2, "disagree": 0, "too_close_to_tell": 1}, "on_each_pair's_order": {"agree": 2, "disagree": 0, "too_close_to_tell": 1}, "mean_difference": -0.11, "mean_absolute_difference_as_percent_of_the_mean_size": 47.1, "mean_absolute_difference_in_changes_between_members_as_percent_of_their_mean_size": 15.2}}}, {"quantity": "shift from free Hf(NEt2)4's C bonded to 3 H and C, in eV", "methods_and_checks": ["Plane-wave PAW DFT in VASP 6.6.1, as the difference of total energies with and without a core hole, corrected on a surface for the hole's periodic images. Each functional takes the same structure, which r²SCAN+rVV10 in our DFT code relaxed, mostly from a learned potential's proposal. Each element's binding energies are tied to one measured line, so the functionals' agreement on their size shows little, and it's their changes between members that test them. The runs have a frozen core, and on our test molecules r²SCAN's 2p shifts of Al, Si, P and S were on average 6 to 7% larger than all-electron PySCF's, by up to 0.6 eV, and some metals' were off by as large a share or more. A small shift whose initial- and final-state parts nearly cancel can be off by a larger one. A member with unlike atoms of an element gives the sort that its note names. Unless the quantity names an element, that atom can be of another element from one member to the next, as the one that binds comes first. Outside metals each face has its own zero, its vacuum level, so a change of binding energy between faces includes that of their potentials, and spectra wouldn't show it as it stands. Members can differ in their site and coverage, and their own records have the known errors."], "members": [{"member": "bare Ru(0001)", "note": "1s of C in Hf(NEt2)4, bonded to 3 H and C; counted from free Hf(NEt2)4's C bonded to 3 H and C; its sort is unchecked against measurements", "r²SCAN": -0.23, "RPBE": -0.39, "PBEsol": -0.21}, {"member": "Ru(0001), with a quarter layer of O in hcp hollows (2×2)", "note": "1s of C in Hf(NEt2)4, bonded to 3 H and C; counted from free Hf(NEt2)4's C bonded to 3 H and C; its own record has a doubt; its sort is unchecked against measurements. With a hole in every cell the work function is under 2 eV, so the species probably draws too many electrons.", "r²SCAN": 0.14, "RPBE": 0.2, "PBEsol": 0.36}, {"member": "bare Mo(110)", "note": "1s of C in Hf(NEt2)4, bonded to 3 H and C; counted from free Hf(NEt2)4's C bonded to 3 H and C; its sort is unchecked against measurements", "r²SCAN": -0.34, "RPBE": -0.51, "PBEsol": -0.33}, {"member": "β-Si₃N₄(0001) with 6.0 NH₂ and 6.0 NH per nm²", "note": "1s of C in Hf(NEt2)4 (which has no bond to the surface), bonded to 3 H and C; counted from free Hf(NEt2)4's C bonded to 3 H and C; its sort is unchecked against measurements", "r²SCAN": -0.82, "HSE06": -0.82, "PBEsol": -0.82}, {"member": "hydroxylated α-Al₂O₃(0001), with 15.3 bridging OH per nm²", "note": "1s of C in Hf(NEt2)4 (which has no bond to the surface), bonded to 3 H and C; counted from free Hf(NEt2)4's C bonded to 3 H and C; its sort is unchecked against measurements", "r²SCAN": -0.78, "HSE06": -0.78, "PBEsol": -0.79}, {"member": "hydroxylated monoclinic HfO₂(-111), with 2.3 terminal OH and 2.3 bridging OH per nm²", "note": "1s of C in Hf(NEt2)4, bonded to 3 H and C; the mean of 7 at -0.77 and 1 at -0.25 in r²SCAN; counted from free Hf(NEt2)4's C bonded to 3 H and C; its sort is unchecked against measurements", "r²SCAN": -0.7, "HSE06": -0.72, "PBEsol": -0.71}, {"member": "α-cristobalite SiO₂(101) with 4.9 single silanols per nm²", "note": "1s of C in Hf(NEt2)4 (which has no bond to the surface), bonded to 3 H and C; counted from free Hf(NEt2)4's C bonded to 3 H and C; its sort is unchecked against measurements", "r²SCAN": 0.24, "HSE06": 0.24, "PBEsol": 0.23}, {"member": "α-cristobalite SiO₂(101) with 2.4 OSiMe₃ and 2.4 OH per nm²", "note": "1s of C in Hf(NEt2)4 (which has no bond to the surface), bonded to 3 H and C; counted from free Hf(NEt2)4's C bonded to 3 H and C; its sort is unchecked against measurements", "r²SCAN": -0.6, "HSE06": -0.61, "PBEsol": -0.63}], "agreement": {"margin": 0.1, "all methods": {"on_each_member's_sign": {"agree": 8, "disagree": 0}, "on_each_pair's_order": {"agree": 23, "disagree": 0, "too_close_to_tell": 5}}, "PBEsol against r²SCAN": {"on_each_member's_sign": {"agree": 8, "disagree": 0}, "on_each_pair's_order": {"agree": 24, "disagree": 0, "too_close_to_tell": 4}, "mean_difference": 0.0237, "mean_absolute_difference_as_percent_of_the_mean_size": 8.1, "mean_absolute_difference_in_changes_between_members_as_percent_of_their_mean_size": 14.4}, "HSE06 against r²SCAN": {"on_each_member's_sign": {"agree": 5, "disagree": 0}, "on_each_pair's_order": {"agree": 6, "disagree": 0, "too_close_to_tell": 4}, "mean_difference": -0.006, "mean_absolute_difference_as_percent_of_the_mean_size": 1.0, "mean_absolute_difference_in_changes_between_members_as_percent_of_their_mean_size": 2.2}, "RPBE against r²SCAN": {"on_each_member's_sign": {"agree": 3, "disagree": 0}, "on_each_pair's_order": {"agree": 3, "disagree": 0}, "mean_difference": -0.09, "mean_absolute_difference_as_percent_of_the_mean_size": 54.9, "mean_absolute_difference_in_changes_between_members_as_percent_of_their_mean_size": 47.9}}}, {"quantity": "shift from the substrate's own line, of a surface atom that the species has changed, in eV", "methods_and_checks": ["Plane-wave PAW DFT in VASP 6.6.1, as the difference of total energies with and without a core hole, corrected on a surface for the hole's periodic images. Each functional takes the same structure, which r²SCAN+rVV10 in our DFT code relaxed, mostly from a learned potential's proposal. Each element's binding energies are tied to one measured line, so the functionals' agreement on their size shows little, and it's their changes between members that test them. The runs have a frozen core, and on our test molecules r²SCAN's 2p shifts of Al, Si, P and S were on average 6 to 7% larger than all-electron PySCF's, by up to 0.6 eV, and some metals' were off by as large a share or more. A small shift whose initial- and final-state parts nearly cancel can be off by a larger one. A member with unlike atoms of an element gives the sort that its note names. Unless the quantity names an element, that atom can be of another element from one member to the next, as the one that binds comes first. Outside metals each face has its own zero, its vacuum level, so a change of binding energy between faces includes that of their potentials, and spectra wouldn't show it as it stands. Members can differ in their site and coverage, and their own records have the known errors."], "members": [{"member": "bare Ru(0001)", "note": "3d5/2 of surface Ru bonded to 9 Ru, and to N of the species; its sort is unchecked against measurements", "r²SCAN": -0.24, "RPBE": -0.23, "PBEsol": -0.2}, {"member": "Ru(0001), with a quarter layer of O in hcp hollows (2×2)", "note": "3d5/2 of surface Ru bonded to H and 9 Ru; its sort is unchecked against measurements", "r²SCAN": -0.42, "RPBE": -0.4, "PBEsol": -0.37}, {"member": "bare Mo(110)", "note": "3d5/2 of surface Mo bonded to 10 Mo, and to N of the species; its sort is unchecked against measurements", "r²SCAN": -0.11, "RPBE": -0.13, "PBEsol": -0.12}, {"member": "hydroxylated monoclinic HfO₂(-111), with 2.3 terminal OH and 2.3 bridging OH per nm²", "note": "1s of surface O bonded to H and Hf, and to Hf of the species; its sort is unchecked against measurements", "r²SCAN": 0.54, "HSE06": 0.51, "PBEsol": 0.38}], "agreement": {"margin": 0.1, "all methods": {"on_each_member's_sign": {"agree": 4, "disagree": 0}, "on_each_pair's_order": {"agree": 5, "disagree": 0, "too_close_to_tell": 1}}, "PBEsol against r²SCAN": {"on_each_member's_sign": {"agree": 4, "disagree": 0}, "on_each_pair's_order": {"agree": 5, "disagree": 0, "too_close_to_tell": 1}, "mean_difference": -0.02, "mean_absolute_difference_as_percent_of_the_mean_size": 19.8, "mean_absolute_difference_in_changes_between_members_as_percent_of_their_mean_size": 22.6}, "RPBE against r²SCAN": {"on_each_member's_sign": {"agree": 3, "disagree": 0}, "on_each_pair's_order": {"agree": 2, "disagree": 0, "too_close_to_tell": 1}, "mean_difference": 0.00333, "mean_absolute_difference_as_percent_of_the_mean_size": 6.5, "mean_absolute_difference_in_changes_between_members_as_percent_of_their_mean_size": 12.9}}}, {"quantity": "Hf 4f7/2 binding energy from the clean face's vacuum level, in eV", "methods_and_checks": ["Plane-wave PAW DFT in VASP 6.6.1, as the difference of total energies with and without a core hole, corrected on a surface for the hole's periodic images. Each functional takes the same structure, which r²SCAN+rVV10 in our DFT code relaxed, mostly from a learned potential's proposal. Each element's binding energies are tied to one measured line, so the functionals' agreement on their size shows little, and it's their changes between members that test them. The runs have a frozen core, and on our test molecules r²SCAN's 2p shifts of Al, Si, P and S were on average 6 to 7% larger than all-electron PySCF's, by up to 0.6 eV, and some metals' were off by as large a share or more. A small shift whose initial- and final-state parts nearly cancel can be off by a larger one. A member with unlike atoms of an element gives the sort that its note names. Unless the quantity names an element, that atom can be of another element from one member to the next, as the one that binds comes first. Outside metals each face has its own zero, its vacuum level, so a change of binding energy between faces includes that of their potentials, and spectra wouldn't show it as it stands. Members can differ in their site and coverage, and their own records have the known errors."], "members": [{"member": "β-Si₃N₄(0001) with 6.0 NH₂ and 6.0 NH per nm²", "note": "4f7/2 of Hf in Hf(NEt2)4 (which has no bond to the surface), bonded to 4 N; its sort is unchecked against measurements", "r²SCAN": 19.47, "HSE06": 19.47, "PBEsol": 19.17}, {"member": "hydroxylated α-Al₂O₃(0001), with 15.3 bridging OH per nm²", "note": "4f7/2 of Hf in Hf(NEt2)4 (which has no bond to the surface), bonded to 4 N; its sort is unchecked against measurements", "r²SCAN": 19.58, "HSE06": 19.57, "PBEsol": 19.28}, {"member": "hydroxylated monoclinic HfO₂(-111), with 2.3 terminal OH and 2.3 bridging OH per nm²", "note": "4f7/2 of Hf in Hf(NEt2)4, bonded to 4 N, and to O of the surface; its sort is unchecked against measurements", "r²SCAN": 19.9, "HSE06": 19.87, "PBEsol": 19.59}, {"member": "α-cristobalite SiO₂(101) with 4.9 single silanols per nm²", "note": "4f7/2 of Hf in Hf(NEt2)4 (which has no bond to the surface), bonded to 4 N; its sort is unchecked against measurements", "r²SCAN": 20.65, "HSE06": 20.66, "PBEsol": 20.35}, {"member": "α-cristobalite SiO₂(101) with 2.4 OSiMe₃ and 2.4 OH per nm²", "note": "4f7/2 of Hf in Hf(NEt2)4 (which has no bond to the surface), bonded to 4 N; its sort is unchecked against measurements", "r²SCAN": 19.45, "HSE06": 19.44, "PBEsol": 19.15}], "agreement": {"margin": 0.1, "all methods": {"on_each_member's_sign": {"agree": 5, "disagree": 0}, "on_each_pair's_order": {"agree": 8, "disagree": 0, "too_close_to_tell": 2}}, "HSE06 against r²SCAN": {"on_each_member's_sign": {"agree": 5, "disagree": 0}, "on_each_pair's_order": {"agree": 8, "disagree": 0, "too_close_to_tell": 2}, "mean_difference": -0.008, "mean_absolute_difference_as_percent_of_the_mean_size": 0.1, "mean_absolute_difference_in_changes_between_members_as_percent_of_their_mean_size": 3.2}, "PBEsol against r²SCAN": {"on_each_member's_sign": {"agree": 5, "disagree": 0}, "on_each_pair's_order": {"agree": 9, "disagree": 0, "too_close_to_tell": 1}, "mean_difference": -0.302, "mean_absolute_difference_as_percent_of_the_mean_size": 1.5, "mean_absolute_difference_in_changes_between_members_as_percent_of_their_mean_size": 0.7}}}, {"quantity": "N 1s binding energy from the clean face's vacuum level, in eV", "methods_and_checks": ["Plane-wave PAW DFT in VASP 6.6.1, as the difference of total energies with and without a core hole, corrected on a surface for the hole's periodic images. Each functional takes the same structure, which r²SCAN+rVV10 in our DFT code relaxed, mostly from a learned potential's proposal. Each element's binding energies are tied to one measured line, so the functionals' agreement on their size shows little, and it's their changes between members that test them. The runs have a frozen core, and on our test molecules r²SCAN's 2p shifts of Al, Si, P and S were on average 6 to 7% larger than all-electron PySCF's, by up to 0.6 eV, and some metals' were off by as large a share or more. A small shift whose initial- and final-state parts nearly cancel can be off by a larger one. A member with unlike atoms of an element gives the sort that its note names. Unless the quantity names an element, that atom can be of another element from one member to the next, as the one that binds comes first. Outside metals each face has its own zero, its vacuum level, so a change of binding energy between faces includes that of their potentials, and spectra wouldn't show it as it stands. Members can differ in their site and coverage, and their own records have the known errors."], "members": [{"member": "β-Si₃N₄(0001) with 6.0 NH₂ and 6.0 NH per nm²", "note": "1s of N in Hf(NEt2)4 (which has no bond to the surface), bonded to 2 C and Hf; its sort is unchecked against measurements", "r²SCAN": 401.86, "HSE06": 401.91, "PBEsol": 402.02}, {"member": "hydroxylated α-Al₂O₃(0001), with 15.3 bridging OH per nm²", "note": "1s of N in Hf(NEt2)4 (which has no bond to the surface), bonded to 2 C and Hf; its sort is unchecked against measurements", "r²SCAN": 401.89, "HSE06": 401.93, "PBEsol": 402.05}, {"member": "hydroxylated monoclinic HfO₂(-111), with 2.3 terminal OH and 2.3 bridging OH per nm²", "note": "1s of N in Hf(NEt2)4, bonded to 2 C and Hf; its sort is unchecked against measurements", "r²SCAN": 401.96, "HSE06": 401.97, "PBEsol": 402.12}, {"member": "α-cristobalite SiO₂(101) with 4.9 single silanols per nm²", "note": "1s of N in Hf(NEt2)4 (which has no bond to the surface), bonded to 2 C and Hf; its sort is unchecked against measurements", "r²SCAN": 402.83, "HSE06": 402.88, "PBEsol": 402.99}, {"member": "α-cristobalite SiO₂(101) with 2.4 OSiMe₃ and 2.4 OH per nm²", "note": "1s of N in Hf(NEt2)4 (which has no bond to the surface), bonded to 2 C and Hf; its sort is unchecked against measurements", "r²SCAN": 401.81, "HSE06": 401.85, "PBEsol": 401.95}], "agreement": {"margin": 0.1, "all methods": {"on_each_member's_sign": {"agree": 5, "disagree": 0}, "on_each_pair's_order": {"agree": 5, "disagree": 0, "too_close_to_tell": 5}}, "HSE06 against r²SCAN": {"on_each_member's_sign": {"agree": 5, "disagree": 0}, "on_each_pair's_order": {"agree": 5, "disagree": 0, "too_close_to_tell": 5}, "mean_difference": 0.038, "mean_absolute_difference_as_percent_of_the_mean_size": 0.0, "mean_absolute_difference_in_changes_between_members_as_percent_of_their_mean_size": 4.2}, "PBEsol against r²SCAN": {"on_each_member's_sign": {"agree": 5, "disagree": 0}, "on_each_pair's_order": {"agree": 5, "disagree": 0, "too_close_to_tell": 5}, "mean_difference": 0.156, "mean_absolute_difference_as_percent_of_the_mean_size": 0.0, "mean_absolute_difference_in_changes_between_members_as_percent_of_their_mean_size": 1.9}}}, {"quantity": "C 1s binding energy from the clean face's vacuum level, in eV", "methods_and_checks": ["Plane-wave PAW DFT in VASP 6.6.1, as the difference of total energies with and without a core hole, corrected on a surface for the hole's periodic images. Each functional takes the same structure, which r²SCAN+rVV10 in our DFT code relaxed, mostly from a learned potential's proposal. Each element's binding energies are tied to one measured line, so the functionals' agreement on their size shows little, and it's their changes between members that test them. The runs have a frozen core, and on our test molecules r²SCAN's 2p shifts of Al, Si, P and S were on average 6 to 7% larger than all-electron PySCF's, by up to 0.6 eV, and some metals' were off by as large a share or more. A small shift whose initial- and final-state parts nearly cancel can be off by a larger one. A member with unlike atoms of an element gives the sort that its note names. Unless the quantity names an element, that atom can be of another element from one member to the next, as the one that binds comes first. Outside metals each face has its own zero, its vacuum level, so a change of binding energy between faces includes that of their potentials, and spectra wouldn't show it as it stands. Members can differ in their site and coverage, and their own records have the known errors."], "members": [{"member": "β-Si₃N₄(0001) with 6.0 NH₂ and 6.0 NH per nm²", "note": "1s of C in Hf(NEt2)4 (which has no bond to the surface), bonded to 2 H, N and C; its sort is unchecked against measurements", "r²SCAN": 289.7, "HSE06": 289.74, "PBEsol": 289.68}, {"member": "hydroxylated α-Al₂O₃(0001), with 15.3 bridging OH per nm²", "note": "1s of C in Hf(NEt2)4 (which has no bond to the surface), bonded to 2 H, N and C; its sort is unchecked against measurements", "r²SCAN": 289.93, "HSE06": 289.97, "PBEsol": 289.91}, {"member": "hydroxylated monoclinic HfO₂(-111), with 2.3 terminal OH and 2.3 bridging OH per nm²", "note": "1s of C in Hf(NEt2)4, bonded to 2 H, N and C; its sort is unchecked against measurements", "r²SCAN": 290.21, "HSE06": 290.22, "PBEsol": 290.21}, {"member": "α-cristobalite SiO₂(101) with 4.9 single silanols per nm²", "note": "1s of C in Hf(NEt2)4 (which has no bond to the surface), bonded to 2 H, N and C; its sort is unchecked against measurements", "r²SCAN": 291.0, "HSE06": 291.05, "PBEsol": 290.99}, {"member": "α-cristobalite SiO₂(101) with 2.4 OSiMe₃ and 2.4 OH per nm²", "note": "1s of C in Hf(NEt2)4 (which has no bond to the surface), bonded to 2 H, N and C; its sort is unchecked against measurements", "r²SCAN": 290.0, "HSE06": 290.04, "PBEsol": 289.97}], "agreement": {"margin": 0.1, "all methods": {"on_each_member's_sign": {"agree": 5, "disagree": 0}, "on_each_pair's_order": {"agree": 9, "disagree": 0, "too_close_to_tell": 1}}, "HSE06 against r²SCAN": {"on_each_member's_sign": {"agree": 5, "disagree": 0}, "on_each_pair's_order": {"agree": 9, "disagree": 0, "too_close_to_tell": 1}, "mean_difference": 0.036, "mean_absolute_difference_as_percent_of_the_mean_size": 0.0, "mean_absolute_difference_in_changes_between_members_as_percent_of_their_mean_size": 2.8}, "PBEsol against r²SCAN": {"on_each_member's_sign": {"agree": 5, "disagree": 0}, "on_each_pair's_order": {"agree": 9, "disagree": 0, "too_close_to_tell": 1}, "mean_difference": -0.016, "mean_absolute_difference_as_percent_of_the_mean_size": 0.0, "mean_absolute_difference_in_changes_between_members_as_percent_of_their_mean_size": 2.4}}}]}